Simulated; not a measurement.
{"formula": "LiMgScF6", "space_group": "P4_2nm", "property": "refractive index and optical absorption", "method": {"name": "r²SCAN by independent particles, moved to HSE06's gap, without excitons, local fields, phonons or spin–orbit coupling", "program": "dft", "known_error": "In our tests on 54 crystals with direct gaps over 1.2 eV, it missed the refractive index measured below the gap by 3% on average, while Abbe numbers were about a quarter too high, and absorption near the edge was often only half the measured."}, "notes": ["The onsets rest on HSE06's gap, which is too narrow in such halides, and leave out excitons, which lower a real edge and so take back part of that error. In our tests on five, that gap lay from 1.5 eV under the measured edge of absorption to 0.3 above it.", "The remaining notes are on the crystal's structure and ground state.", "The gap of a halide in r²SCAN is typically 25 to 35% too narrow, by our tests."], "values": {"refractive_index_at_long_wavelengths": 1.44, "electronic_permittivity": 2.07, "refractive_index_at_589_nm": 1.44, "refractive_index_at_589_nm_by_polarisation": {"across c": 1.43, "along c": 1.46}, "birefringence_at_long_wavelengths": 0.027, "birefringence_at_589_nm": 0.028, "abbe_number": 96, "onset_of_direct_absorption_at_1_per_μm_eV": 9.48, "onset_above_band_gap_eV": 0.3, "onset_of_direct_absorption_at_10_per_μm_eV": 9.64, "direct_absorption_at_589_nm_per_μm": 0, "efficiency_of_an_ideal_solar_cell_0.5_μm_thick_by_direct_absorption_percent": 0.0}, "structure": {"cell": {"a": 4.704, "c": 9.235}, "sites": [["Li", "2a", 0, 0, 0], ["Mg", "2a", 0, 0, 0.3302], ["Sc", "2a", 0, 0, 0.6659], ["F", "4c", 0.1941, 0.1941, 0.4964], ["F", "4c", 0.1966, 0.1966, 0.1693], ["F", "4c", 0.2022, 0.2022, 0.8284]], "relaxed_in": "r²SCAN", "starting_structure": "a calculated one from the Alexandria database"}, "ground_state": {"method": "r²SCAN", "program": "dft", "energy_above_hull_meV_per_atom": 7, "magnetic_order": "none"}, "notes_on_the_results": {"notes": ["Every transition is moved up by 1.85 eV, which makes the least direct gap 9.17 eV, as in HSE06. That is also its band gap.", "The transition across r²SCAN's least direct gap, at Γ, is forbidden or nearly so: its Kane energy 2|p|²/m is under 0.01 eV. The first transition at that point whose mean Kane energy is 1 eV or more lies 1.80 eV higher.", "Direct absorption that is under 1 per μm, but can still matter in a thick piece, begins at the least direct gap of 9.17 eV.", "The polarisations' onsets lie close together: their spread, from where one reaches 1 per μm to where all do, is 0.01 eV.", "Up to 16 eV, the mean ε₂, smoothed by 0.1 eV, has peaks of 2.2 at 9.9 eV, 2.9 at 12.0 eV and 3.1 at 12.5 eV."]}, "run_times": {"this_property": ["HSE06 single point (18 atoms, 32 k-points): 14 s on 16 vCPUs (Intel Xeon).", "r²SCAN single point with independent-particle optics (18 atoms, 72 k-points, 130 bands, k·p interpolation between the k-points): 73 s on 4 vCPUs (Intel Xeon).", "r²SCAN single point with independent-particle optics (18 atoms, 72 k-points, 1 k-point for the optics, 47 empty bands): 28 s on 4 vCPUs (Intel Xeon).", "Together these used 10 vCPU-minutes."]}}